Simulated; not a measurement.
{"formula": "C20H12ClO2PS", "space_group": "P-1", "property": "band gap", "method": {"name": "HSE06, without phonons or spin–orbit coupling, but for the values that name the coupling", "program": "dft", "known_error": ""}, "notes": ["Coordinates of k are in the reciprocal axes of the conventional cell."], "values": {"band_gap_eV": 3.45, "gap_type": "direct", "valence_top_at": "zone-boundary point k = (0.5, 0, −0.5)", "conduction_bottom_at": "zone-boundary point k = (0.5, 0, −0.5)", "least_direct_gap_eV": 3.45, "band_gap_with_spin_orbit_eV": 3.45}, "structure": {"cell": {"a": 8.61, "b": 8.865, "c": 11.279, "alpha": 74.26, "beta": 88.2, "gamma": 75.42}, "sites": [["C", "2i", 0.0051, 0.1897, 0.344], ["C", "2i", 0.0245, 0.6967, 0.5906], ["C", "2i", 0.0738, 0.2838, 0.5127], ["C", "2i", 0.1353, 0.0506, 0.3787], ["C", "2i", 0.1583, 0.2488, 0.0226], ["C", "2i", 0.1711, 0.9269, 0.3166], ["C", "2i", 0.1944, 0.95, 0.0665], ["C", "2i", 0.1919, 0.3892, 0.9522], ["C", "2i", 0.2002, 0.1498, 0.5493], ["C", "2i", 0.2255, 0.0992, 0.9971], ["C", "2i", 0.234, 0.0305, 0.4843], ["C", "2i", 0.2648, 0.8089, 0.0345], ["C", "2i", 0.2917, 0.7878, 0.3624], ["C", "2i", 0.294, 0.3871, 0.8525], ["C", "2i", 0.3294, 0.0971, 0.8957], ["C", "2i", 0.3614, 0.8904, 0.5235], ["C", "2i", 0.3684, 0.8072, 0.9355], ["C", "2i", 0.3604, 0.2433, 0.825], ["C", "2i", 0.3898, 0.7697, 0.4653], ["C", "2i", 0.4, 0.9487, 0.8683], ["H", "2i", 0.048, 0.3729, 0.5649], ["H", "2i", 0.0737, 0.796, 0.7336], ["H", "2i", 0.0814, 0.2518, 0.1003], ["H", "2i", 0.1255, 0.5914, 0.6185], ["H", "2i", 0.1416, 0.502, 0.9753], ["H", "2i", 0.2754, 0.1325, 0.6296], ["H", "2i", 0.3222, 0.4978, 0.7988], ["H", "2i", 0.4241, 0.6924, 0.9168], ["H", "2i", 0.4361, 0.8773, 0.6029], ["H", "2i", 0.4399, 0.2395, 0.749], ["H", "2i", 0.4831, 0.9481, 0.7938], ["H", "2i", 0.485, 0.6601, 0.4977], ["P", "2i", 0.1912, 0.606, 0.2401], ["O", "2i", 0.2372, 0.6631, 0.0947], ["O", "2i", 0.3269, 0.6629, 0.3083], ["S", "2i", 0.0552, 0.9374, 0.1859], ["Cl", "2i", 0.3442, 0.3673, 0.2632]], "relaxed_in": "r²SCAN+rVV10", "starting_structure": "a measured one from the Crystallography Open Database"}, "ground_state": {"method": "r²SCAN+rVV10", "program": "dft", "energy_above_hull_meV_per_atom": 210, "band_gap_eV": 2.77, "magnetic_order": "none"}, "notes_on_the_results": {"notes": ["The valence bands are as high at the zone-boundary point k = (0, 0.5, 0), to within 0.01 eV.", "Spin–orbit coupling doesn't change the gap in r²SCAN on this structure, and so is taken not to change HSE06's."]}, "run_times": {"this_property": ["HSE06 single point with band energies (74 atoms, 12 k-points, bands at 8 k-points): 58 s on 32 vCPUs (Intel Xeon).", "r²SCAN single point, 2 runs (74 atoms): 10 s (12 k-points) and 36 s (60 k-points) on 16 vCPUs (Intel Xeon).", "r²SCAN single point with band energies, 3 runs (74 atoms, 12 k-points): from 14 s (bands at 15 k-points) to 98 s (bands at 104 k-points) on 16 vCPUs (Intel Xeon), summing to 2.9 min.", "r²SCAN+SOC single point with band energies (74 atoms, 12 k-points, with a search for the band edges over many further k-points): 37 s on 16 vCPUs (Intel Xeon).", "Together these used 99 vCPU-minutes.", "Of these, the runs added for a study of the band edges with spin–orbit coupling (methods run: r²SCAN, r²SCAN+SOC) used 68 vCPU-minutes.", "A calculation may also rest on runs that weren't added for it."]}}